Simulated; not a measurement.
{"material": "amorphous SiO₂/largely crystalline HfO₂ with an oxide layer of Ag", "family": "dipole layers between amorphous silica and largely crystalline hafnia", "design": {"dopant": "Ag", "codopant": null, "share": 50}, "added_cations_1e14_per_cm2": {"Ag": 7.26}, "method": "Learned potentials made this structure. NEP89 quenched the two films, and PET-MAD relaxed them, and then, with every mass set to 25 u, melted the middle of the stack at 5000 K, held it at 3200 K for 4.5 ps, cooled it to 1400 K in 9 ps and then to 100 K, and relaxed it. r²SCAN at 500 eV (PAW, Γ point, dipole correction) then relaxed it for up to 12 steps, towards 0.12 eV/Å. Atoms tagged 0 stayed where the potentials put them, and those tagged 2 moved as one body. The undoped stacks' and crystalline oxides' values were calculated beforehand in the DFT code, with the same PAW files. A threshold shift is the vacuum step of a blank, which is the same stack with a layer of HfO₂, less this stack's.", "check_against_measurements": "This method missed its check: for six elements, differences between mean shifts were 0.32 V off, where 0.25 was allowed and predicting no change gives 0.44. That supports a large change's direction, and not its size. The other quantities are unchecked. No measured shift was compared for Ag.", "limits": "There is no silicon channel, gate metal or fixed charge, and the layer was put at the interface by hand. The potentials have no explicit long-range electrostatics. PET-MAD's energies favour large dipoles more than r²SCAN's do, so it probably exaggerates differences between layers. The slab's free faces can set its gap. The melt's height is fixed by an assumed volume for each oxide, which the added thickness mostly repeats.", "note": "This is one small glass. Its step scatters from glass to glass by 0.6 to 1.2 V, depending on the layer, so only the mean of many is a prediction. A state's shares are as the DFT code divides it among the atoms, and another division would give other shares.", "zero_of_the_shifts": "The blank only adds HfO₂ to HfO₂, which should shift nothing, yet its vacuum step lies 0.26 ± 0.05 V from that of the stack with no layer, for an unknown cause. So the zero of these shifts is unsure by about that much, and those from the blank were mostly more negative than the measured ones.", "threshold_shift_of_all_cells_V": {"mean": -0.943, "standard_error": 0.082, "cells": 121, "mean_from_the_stack_with_no_layer": -0.669}, "r2SCAN": {"vacuum_step_hafnia_less_silica_eV": -0.402, "slab_gap_eV": 1.592, "highest_filled_state_shares": {"Si": 0.0, "O": 0.39, "Hf": 0.03, "Ag": 0.57}, "lowest_empty_state_shares": {"Si": 0.03, "O": 0.4, "Hf": 0.03, "Ag": 0.54}, "threshold_shift_V": -0.758, "largest_force_left_eV_per_angstrom": 0.065, "dopants": {"Ag": {"effective_coordination_number": 3.53, "oxygen_bond_angstrom": 2.348, "share_of_its_oxygens_on_Si": 0.5, "share_of_its_oxygens_on_Hf": 0.71}}, "Si_O_Si_bridges": 43, "oxygens_on_one_Si": 10, "O_O_bonds": 0}, "structure_from_the_learned_potentials": {"cell_angstrom": [10.5, 10.5, 29.0], "elements": "Si Si O O Si O Si O Si Si O O O O O O Si O O Si O O Si O O O O O Si O O O O Si O O Si Si O O Si O Si Si O O Si Si O O O O O O Si O O O O O O O Si O O Si O Si Si O O Si O O O O O O Hf O Hf O O O Hf O O O O O O O Hf O O Hf O O O Hf O Hf Hf Hf Hf O Hf O Hf Hf O Hf O O O O O Hf O O Hf Hf O O Hf Hf O O O O O O O O O Hf Hf O O O Hf O Hf Hf Ag Ag Ag Ag O Ag Ag Ag Ag O O O", "tags": "010100001110000111011110010011111110011000011100010101100011100111101110222111122111211111221222111121221221211221212112212121111211122211211112111111111111", "positions_angstrom": [[4.026, 0.804, 6.338], [8.363, 4.932, 13.499], [7.85, 9.579, 5.491], [7.764, 6.725, 10.222], [6.425, 9.243, 6.249], [7.815, 1.216, 8.705], [9.622, 6.257, 6.167], [5.628, 2.714, 8.985], [6.729, 9.758, 13.376], [3.072, 5.664, 11.358], [1.663, 5.101, 12.01], [0.784, 2.546, 5.646], [5.471, 4.987, 5.698], [0.204, 5.222, 5.466], [9.85, 6.064, 7.785], [5.118, 9.963, 13.564], [7.183, 2.557, 9.476], [2.16, 9.397, 9.196], [6.724, 6.075, 7.759], [7.146, 5.543, 9.237], [0.003, 4.611, 10.059], [3.459, 4.399, 10.34], [0.361, 4.224, 11.603], [9.876, 7.841, 5.82], [8.093, 5.905, 5.657], [7.408, 0.687, 12.936], [2.8, 4.302, 5.586], [1.184, 4.244, 7.659], [7.75, 7.359, 11.758], [5.318, 2.201, 13.222], [1.56, 6.52, 8.809], [1.964, 1.451, 9.979], [7.566, 3.479, 13.508], [4.702, 4.108, 9.298], [5.729, 5.191, 9.931], [3.598, 0.368, 7.871], [8.024, 10.09, 8.615], [1.781, 7.889, 9.688], [7.517, 9.288, 14.704], [4.524, 2.376, 6.181], [1.084, 0.961, 5.95], [5.212, 10.276, 5.865], [9.383, 9.387, 6.061], [9.833, 9.194, 10.964], [9.719, 4.704, 12.63], [4.073, 5.858, 12.6], [1.238, 4.073, 6.047], [2.177, 0.593, 8.66], [4.113, 4.438, 7.838], [0.802, 10.419, 14.574], [6.049, 7.687, 5.85], [2.854, 7.213, 10.772], [2.629, 0.649, 5.469], [8.513, 9.604, 10.085], [6.842, 2.208, 12.681], [6.734, 9.429, 7.851], [9.28, 9.691, 7.666], [1.032, 0.646, 7.537], [7.878, 4.04, 9.128], [0.539, 2.627, 11.765], [2.498, 0.985, 12.537], [10.432, 10.447, 5.368], [4.257, 4.004, 6.281], [7.17, 2.44, 11.097], [7.499, 6.077, 12.711], [1.304, 1.22, 11.492], [0.296, 8.107, 10.3], [0.467, 5.274, 8.679], [0.33, 1.066, 15.58], [0.9, 2.567, 15.413], [0.181, 0.006, 11.429], [6.55, 6.152, 6.164], [5.481, 9.661, 22.82], [7.947, 8.242, 21.477], [2.932, 9.785, 22.933], [9.278, 0.835, 16.003], [1.388, 6.404, 19.179], [0.194, 1.029, 20.921], [2.324, 2.865, 17.025], [10.454, 9.812, 22.976], [9.783, 1.238, 22.623], [6.701, 8.546, 12.197], [0.135, 8.124, 20.849], [2.644, 6.41, 15.48], [9.55, 4.576, 22.49], [3.586, 2.588, 15.348], [6.597, 0.673, 17.005], [4.294, 6.733, 18.344], [3.582, 1.451, 17.943], [0.19, 4.638, 20.835], [3.043, 6.442, 22.861], [7.971, 4.39, 21.306], [2.729, 10.035, 17.49], [0.547, 2.901, 22.77], [8.416, 6.268, 22.951], [6.703, 9.846, 21.25], [9.364, 9.906, 18.416], [6.714, 9.948, 19.287], [5.33, 4.915, 20.788], [2.54, 6.16, 17.509], [5.511, 1.186, 21.014], [5.722, 8.098, 18.736], [4.186, 8.124, 22.371], [1.876, 2.897, 21.244], [8.056, 9.782, 16.653], [2.699, 8.151, 20.957], [1.588, 9.848, 21.327], [1.139, 4.62, 17.212], [4.238, 0.938, 22.624], [10.457, 1.081, 18.882], [1.737, 8.196, 17.34], [9.608, 7.917, 22.528], [0.356, 6.328, 22.832], [9.324, 2.632, 19.025], [2.776, 4.689, 21.016], [9.429, 6.468, 18.659], [5.764, 1.628, 23.632], [5.43, 4.848, 18.651], [9.152, 8.199, 12.108], [8.634, 2.848, 23.332], [6.912, 6.216, 21.434], [10.274, 4.465, 18.745], [8.022, 0.758, 21.902], [1.401, 2.788, 19.113], [4.306, 4.825, 22.525], [8.209, 6.297, 16.945], [8.836, 4.472, 17.355], [3.369, 10.302, 15.622], [5.452, 8.136, 20.758], [3.462, 2.902, 22.694], [1.394, 9.916, 19.255], [5.968, 2.952, 18.764], [6.808, 6.351, 19.286], [5.535, 6.654, 22.808], [2.716, 1.033, 21.102], [1.67, 6.352, 21.263], [5.46, 1.041, 18.633], [4.371, 9.59, 18.448], [5.994, 4.181, 23.312], [3.645, 4.359, 17.688], [3.795, 0.997, 14.053], [9.468, 8.024, 16.642], [0.058, 8.154, 18.525], [6.823, 2.695, 22.392], [5.752, 3.531, 15.524], [9.909, 8.618, 14.383], [4.35, 7.931, 13.083], [3.444, 4.325, 14.046], [6.324, 5.342, 16.796], [4.911, 6.369, 15.406], [0.545, 5.776, 14.943], [2.112, 8.461, 14.763], [7.854, 2.589, 17.033], [8.728, 5.608, 14.929], [1.115, 0.902, 17.129], [6.934, 8.082, 17.144]]}, "structure_after_r2SCAN": {"cell_angstrom": [10.5, 10.5, 29.0], "elements": "Si Si O O Si O Si O Si Si O O O O O O Si O O Si O O Si O O O O O Si O O O O Si O O Si Si O O Si O Si Si O O Si Si O O O O O O Si O O O O O O O Si O O Si O Si Si O O Si O O O O O O Hf O Hf O O O Hf O O O O O O O Hf O O Hf O O O Hf O Hf Hf Hf Hf O Hf O Hf Hf O Hf O O O O O Hf O O Hf Hf O O Hf Hf O O O O O O O O O Hf Hf O O O Hf O Hf Hf Ag Ag Ag Ag O Ag Ag Ag Ag O O O", "tags": "010100001110000111011110010011111110011000011100010101100011100111101110222111122111211111221222111121221221211221212112212121111211122211211112111111111111", "positions_angstrom": [[4.026, 0.804, 6.338], [8.244, 4.769, 13.386], [7.85, 9.579, 5.491], [7.81, 6.668, 10.139], [6.425, 9.243, 6.249], [7.815, 1.216, 8.705], [9.622, 6.257, 6.167], [5.628, 2.714, 8.985], [6.726, 9.579, 13.303], [3.058, 5.604, 11.332], [1.627, 5.06, 11.962], [0.784, 2.546, 5.646], [5.471, 4.987, 5.698], [0.204, 5.222, 5.466], [9.85, 6.064, 7.785], [5.117, 9.775, 13.452], [7.176, 2.531, 9.457], [2.166, 9.393, 9.204], [6.724, 6.075, 7.759], [7.142, 5.499, 9.211], [-0.024, 4.582, 10.029], [3.432, 4.349, 10.302], [0.328, 4.175, 11.567], [9.876, 7.841, 5.82], [8.093, 5.905, 5.657], [7.405, 0.517, 12.88], [2.8, 4.302, 5.586], [1.184, 4.244, 7.659], [7.737, 7.246, 11.678], [5.262, 1.988, 13.086], [1.564, 6.512, 8.8], [1.921, 1.465, 9.95], [7.518, 3.3, 13.385], [4.697, 4.088, 9.293], [5.724, 5.173, 9.918], [3.598, 0.368, 7.871], [8.024, 10.09, 8.615], [1.782, 7.879, 9.69], [7.457, 9.04, 14.616], [4.524, 2.376, 6.181], [1.084, 0.961, 5.95], [5.212, 10.276, 5.865], [9.383, 9.387, 6.061], [9.778, 9.132, 10.938], [9.656, 4.621, 12.571], [4.096, 5.722, 12.538], [1.238, 4.073, 6.047], [2.177, 0.593, 8.66], [4.113, 4.438, 7.838], [0.35, 9.921, 14.296], [6.049, 7.687, 5.85], [2.84, 7.172, 10.772], [2.629, 0.649, 5.469], [8.456, 9.536, 10.064], [6.805, 2.017, 12.603], [6.734, 9.429, 7.851], [9.28, 9.691, 7.666], [1.032, 0.646, 7.537], [7.872, 4.003, 9.11], [0.519, 2.588, 11.745], [2.382, 0.761, 12.43], [10.432, 10.447, 5.368], [4.257, 4.004, 6.281], [7.163, 2.307, 11.046], [7.432, 5.931, 12.568], [1.21, 1.159, 11.424], [0.294, 8.09, 10.28], [0.467, 5.274, 8.679], [0.029, 0.552, 15.36], [0.553, 2.064, 15.159], [0.06, 0.002, 11.316], [6.55, 6.152, 6.164], [5.303, 9.13, 22.435], [7.769, 7.71, 21.092], [2.754, 9.253, 22.548], [9.098, 0.332, 16.141], [1.196, 5.917, 18.822], [0.019, 0.519, 20.542], [2.042, 2.368, 16.715], [10.276, 9.281, 22.591], [9.605, 0.706, 22.238], [6.68, 8.42, 12.079], [-0.023, 7.592, 20.5], [2.505, 6.021, 15.156], [9.372, 4.044, 22.105], [3.33, 2.226, 15.09], [6.254, 0.26, 16.658], [4.006, 6.208, 18.051], [3.328, 0.944, 17.603], [0.036, 4.103, 20.478], [2.865, 5.911, 22.476], [7.793, 3.858, 20.921], [2.478, 9.508, 17.129], [0.369, 2.37, 22.384], [8.238, 5.736, 22.566], [6.525, 9.315, 20.865], [9.103, 9.352, 18.364], [6.524, 9.4, 18.83], [5.158, 4.419, 20.411], [2.301, 5.66, 17.142], [5.333, 0.654, 20.629], [5.39, 7.58, 18.372], [4.008, 7.593, 21.986], [1.698, 2.366, 20.859], [7.708, 9.328, 16.688], [2.521, 7.62, 20.572], [1.41, 9.316, 20.942], [0.882, 4.15, 16.86], [4.06, 0.406, 22.239], [10.186, 0.55, 18.493], [1.469, 7.694, 16.968], [9.43, 7.385, 22.143], [0.178, 5.796, 22.447], [9.085, 2.11, 18.718], [2.598, 4.158, 20.631], [9.225, 5.905, 18.529], [5.586, 1.097, 23.246], [5.14, 4.31, 18.293], [9.126, 8.083, 12.044], [8.456, 2.316, 22.947], [6.734, 5.685, 21.048], [10.041, 3.92, 18.423], [7.844, 0.226, 21.517], [1.165, 2.289, 18.738], [4.128, 4.294, 22.14], [7.892, 5.828, 16.925], [8.58, 3.991, 17.069], [3.09, 9.859, 15.247], [5.275, 7.618, 20.386], [3.284, 2.37, 22.309], [1.183, 9.391, 18.888], [5.689, 2.442, 18.469], [6.613, 5.869, 18.851], [5.357, 6.122, 22.422], [2.538, 0.502, 20.717], [1.492, 5.82, 20.877], [5.165, 0.556, 18.31], [4.094, 9.095, 18.142], [5.816, 3.649, 22.926], [3.37, 3.853, 17.377], [3.709, 0.694, 13.879], [9.118, 7.55, 16.6], [-0.146, 7.619, 18.281], [6.645, 2.163, 22.007], [5.508, 3.246, 15.139], [9.622, 7.983, 14.39], [4.316, 7.813, 12.939], [3.108, 4.124, 13.968], [6.045, 4.841, 16.534], [4.905, 6.219, 15.084], [0.319, 5.46, 14.813], [1.842, 8.053, 14.343], [7.555, 2.161, 16.612], [8.514, 5.398, 14.836], [0.951, 0.385, 16.81], [6.527, 7.593, 16.726]]}, "run_times": ["melt and quench of 2 cells with the learned potential PET-MAD, 64 runs (156 atoms): 2,082 to 5,046 s each on 4 vCPUs (AMD EPYC, Intel Xeon).", "r²SCAN relaxation, 124 runs (156 atoms): 103 to 966 s each on 16 vCPUs (AMD EPYC, Intel Xeon).", "HSE06 single point, 4 runs (156 atoms): 426 to 676 s each on 16 vCPUs (AMD EPYC, Intel Xeon)."]}